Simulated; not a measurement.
{"formula": "Cd5TeSe4", "space_group": "P3m1", "property": "point defect", "of": {"defect": "Se vacancy", "site": ["Se", "1a", 0, 0, 0.1207]}, "method": {"name": "r²SCAN+rVV10 supercell at one k-point, searched from several starting structures in PBEsol, corrected for its size, and set against HSE06's band edges", "program": "VASP 6.6.1, with our DFT code for the band edges and the permittivity, and pydefect 0.10.1 for the correction", "known_error": "Seven anion vacancies' levels were 0.6 eV from measured ones on average; formation energies were 0.5 eV off for Schottky and Frenkel pairs, nearly all in halides, and a like calculation of neutral oxygen vacancies was 0.8 eV off."}, "notes": ["The remaining notes are on the crystal's structure and ground state.", "The ground state's band edges weren't searched for again with spin–orbit coupling, so its gap with that may be too wide. The ground state's two gaps alone don't show whether spin–orbit coupling has inverted the bands.", "With spin–orbit coupling a gap in r²SCAN+rVV10 is usually too narrow, unless the bands are inverted, so it needn't be nearer the real one than the gap without."], "caution": "Some of these results are doubtful; see the notes after them.", "structure": {"cell": {"a": 4.374, "c": 35.711}, "sites": [["Cd", "1a", 0, 0, 0], ["Cd", "1a", 0, 0, 0.1949], ["Cd", "1a", 0, 0, 0.3898], ["Cd", "1a", 0, 0, 0.5847], ["Cd", "1a", 0, 0, 0.7922], ["Cd", "1b", "1/3", "2/3", 0.0975], ["Cd", "1b", "1/3", "2/3", 0.2923], ["Cd", "1b", "1/3", "2/3", 0.4872], ["Cd", "1b", "1/3", "2/3", 0.6817], ["Cd", "1b", "1/3", "2/3", 0.8895], ["Te", "1a", 0, 0, 0.7133], ["Te", "1a", 0, 0, 0.921], ["Se", "1a", 0, 0, 0.1207], ["Se", "1a", 0, 0, 0.3155], ["Se", "1a", 0, 0, 0.5104], ["Se", "1b", "1/3", "2/3", 0.0233], ["Se", "1b", "1/3", "2/3", 0.2181], ["Se", "1b", "1/3", "2/3", 0.413], ["Se", "1b", "1/3", "2/3", 0.6078], ["Se", "1b", "1/3", "2/3", 0.8156]], "relaxed_in": "r²SCAN+rVV10", "starting_structure": "a calculated one from the Alexandria database"}, "values": {"host_band_gap_eV": 0.86, "stable_charges": [2, 0], "further_charges_may_be_stable": true, "transition_levels": [{"charges": "+2/0", "above_valence_band_eV": 0.19, "below_conduction_band_eV": 0.67}], "formation_energy_with_fermi_level_at_valence_band_top_eV": {"+2": 0.95, "+1": 1.63, "0": 1.33}, "formation_energy_with_fermi_level_in_mid_gap_eV": 1.33, "growth_for_these_energies": {"favours_the_defect": "most", "chemical_potentials_from_elements_at_0_K_eV": {"Se": -1.45}, "in_equilibrium_with": ["the phases into which the crystal would decompose, in its place", "elemental Cd", "solid CdSe from the Materials Project"]}, "opposite_growth": {"chemical_potentials_from_elements_at_0_K_eV": {"Se": -0.42}, "in_equilibrium_with": ["the phases into which the crystal would decompose, in its place", "elemental Te", "solid CdSe from the Materials Project", "solid CdTe from the Materials Project"], "adds_to_formation_energy_eV": 1.03}, "capture_of_a_carrier": {"charge_before": 1, "captures": "hole", "zero_phonon_line_eV": 0.68, "relaxation_energy_eV": 0.3, "mean_phonon_energy_meV": 9, "huang_rhys_factor": 35.1, "classical_barrier_to_nonradiative_capture_eV": 0.12, "emission_peak_if_radiative_eV": 0.38, "emission_width_at_300_K_eV": 0.29}}, "ground_state": {"method": "r²SCAN+rVV10", "program": "our DFT code", "energy_above_hull_meV_per_atom": 12, "magnetic_order": "none"}, "notes_on_the_results": {"notes": ["Charges from +2 to 0 were calculated, in a supercell of 80 atoms whose images lie 8.7 Å apart. There, at one mean-value k-point, away from Γ, VASP relaxed nine defect structures with PBEsol, and then, with r²SCAN+rVV10, the best at each charge that the defect held. A relaxation stops, often at its first step in the second functional, once it is predicted to gain under 4 meV more in the first or 8 meV in the second, and that gain is counted. One that runs out of steps may have up to 50 meV left. The size correction (after Kumagai and Oba) uses a static permittivity taken as 9.4 to 10.3 by axis. In our DFT code's perturbation theory with r²SCAN a polar vibration is too near zero in frequency to fix the permittivity, and that vibration is taken as real and very soft. That functional gives this crystal a direct gap of only 0.48 eV, so the permittivity is a rough one, from a coarse k-mesh that avoids the points of high symmetry. Of three sites it is on the one that is lowest at a charge of +2, by 0.04 and 0.25 eV in PBEsol. Its other charges were started only there, and on another site its levels may differ. Of the eight sites that Se has, only three were calculated.", "Aligned by the mean electrostatic potential, HSE06's valence-band top lies 0.21 eV below r²SCAN+rVV10's, and its conduction-band bottom 0.24 eV above r²SCAN+rVV10's, whose gap is 0.41 eV with the supercell's settings. These values leave out spin–orbit coupling, which narrows the ground state's gap by 0.25 eV. Unless it is said below, a deep level stays put while those edges move, so its depth changes by that edge's shift.", "The level (+2/0) takes more than one electron at once (negative U), and there the charge +1 lies 0.49 eV higher.", "At a charge of +2, one Cd atom nearby moves 1.2 Å away from the site, and then has 4 Se at 2.59 to 3.03 Å. At a charge of 0, its 4 nearest Cd (at first 2.66 Å away) move by up to 0.8 Å outwards and 0.8 Å inwards.", "These energies put the crystal 12 meV per atom above its competing phases of other formulas, which is within the functional's error, so it is taken as level with them, which narrows the chemical potentials' range or fixes them.", "At a charge of +1 the defect can capture a hole from the valence-band top, which frees 0.68 eV. The atoms then move, by 9.8 amu^½ Å in mass-weighted distance, and give 0.30 eV to phonons, so the emission peaks at 0.38 eV. By the forces that set off that motion, the phonons' mean energy is 9 meV, and so the Huang–Rhys factor is 35. That makes the band 0.12 eV wide at half its height in the cold, and 0.29 eV at 300 K. The two states' parabolas cross 0.12 eV up, which is the classical barrier to capture without light. Any error in HSE06's gap passes into these energies. This capture is at the level (+2/+1), 0.68 eV above the valence-band top and 0.18 eV below the conduction-band bottom. That isn't among the levels above, since the state at a charge of +1 misses being stable by 0.49 eV where it comes nearest. In that state, with one unpaired electron and 57% of the atoms' spin on three Cd and one Se, its 4 nearest Cd (at first 2.66 Å away) move by up to 0.8 Å outwards. Stiff modes rule the phonons' mean energy, so the Huang–Rhys factor is a lower bound. In our tests in GaN, this method's emission peaks were 0.15 to 0.9 eV too low.", "No run was made at a negative charge, since the search stops where PBEsol shows no level of the defect's own for more electrons, so such a state isn't ruled out. That near the valence-band top, and at so high a charge, (+2/0) may not lie in the gap at all, given the error of the correction for the cell's size. Not every starting structure settled in the search for a distortion that traps an electron at a charge of +2, so a lower state at a charge of +1 may have been missed.", "The level (+2/0) lies inside r²SCAN's own valence band, and would leave the gap if it moved with that edge to HSE06's. Only the nearest neighbours are listed, so longer bonds may be left out.", "The remaining notes are on the crystal's structure and ground state.", "In r²SCAN+rVV10, a gap as narrow as this crystal's is often half the real one, or less."]}, "run_times": {"this_property": ["Our DFT code, r²SCAN single point, 2 runs (20 atoms): 15 s (27 k-points) and 1.8 min (144 k-points) on 4 vCPUs (AMD EPYC).", "Our DFT code, r²SCAN single point with band energies, 2 runs (20 atoms, 49 k-points): 24 s (bands at 6 k-points) and 2.2 min (bands at 37 k-points) on 4 vCPUs.", "Our DFT code, HSE06 single point (20 atoms, 36 k-points): 3.8 min on 16 vCPUs (AMD EPYC).", "Our DFT code, r²SCAN single point with band energies (20 atoms, 49 k-points, bands at 4 k-points): 29 s on 4 vCPUs (Intel Xeon Platinum 8375C).", "Our DFT code, r²SCAN DFPT permittivity and Born charges with their ground state (20 atoms, 25 k-points): 11 min on 16 vCPUs (AMD EPYC).", "Our DFT code, r²SCAN DFPT Γ-point phonons with their ground state (20 atoms, 25 k-points): 1.7 h on 16 vCPUs (AMD EPYC).", "pydefect, finite-size charge corrections, 10 runs: 2 to 5 s each on 4 vCPUs, summing to 25 s.", "Its runs, timed or not, include those on the perfect crystal, and any on an element, but not those behind its hull of competing phases."]}}